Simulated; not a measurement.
{"formula": "Hf2RhPd5", "space_group": "Pbam", "property": "plasma frequency and Fermi velocity", "method": {"name": "r²SCAN", "program": "The DFT code and BoltzTraP2 26.3.1", "known_error": "In our tests on 28 metals, its plasma frequencies missed the measured ones by 13% in the median and were mostly too high, most of all in the magnets Fe and FeSn, at 1.7 and 2.6 times the measured."}, "notes": ["BoltzTraP2 interpolated the bands from 2550 irreducible k-points. The sums over the Fermi surface are at 300 K, without spin–orbit coupling. The plasma frequency is Drude's, unscreened. All electrons are taken to have one mean free path λ, which isn't calculated. Correlations that make electrons heavier are left out."], "values": {"plasma_frequency_eV": 3.62, "rms_fermi_velocity_1e5_m_per_s": 4.28, "resistivity_times_mean_free_path_1e-16_ohm_m2": 19.5, "lowest_plasma_frequency_eV": 3.41, "highest_plasma_frequency_eV": 3.78, "resistivity_times_mean_free_path_along_best_axis_1e-16_ohm_m2": 18.3, "resistivity_times_mean_free_path_along_worst_axis_1e-16_ohm_m2": 21.3}, "structure": {"cell": {"a": 5.639, "b": 11.279, "c": 3.934}, "sites": [["Hf", "4g", 0.2356, 0.1203, 0], ["Rh", "2b", 0, 0, 0.5], ["Pd", "2d", 0, 0.5, 0.5], ["Pd", "4g", 0.2424, 0.3734, 0], ["Pd", "4h", 0.0114, 0.7495, 0.5]], "relaxed_in": "r²SCAN", "starting_structure": "a calculated one from the Alexandria database"}, "ground_state": {"method": "r²SCAN", "program": "dft", "energy_above_hull_meV_per_atom": 0, "magnetic_order": "none"}, "notes_on_the_results": {"notes": ["The plasma frequency is 3.78 eV along a, 3.64 along c and 3.41 along b, with a root mean square of 3.62. On their own k-mesh, these sums have 0.43 states per eV and atom at the Fermi level.", "The resistivity times λ is 18.3 × 10⁻¹⁶ Ω m² along a, 19.0 along c and 21.3 along b, with a harmonic mean of 19.5."]}, "run_times": {"this_property": ["r²SCAN single point with band energies, 13 runs (16 atoms, 180 k-points): from 12 s (bands at 64 k-points) to 2.0 min (bands at 320 k-points) on 16 vCPUs, summing to 10 min.", "BoltzTraP2, band interpolation and Boltzmann transport, 5 runs (16 atoms, 8 bands): from 7 s (64 irreducible k-points) to 46 s (2,550 irreducible k-points) on 4 vCPUs (AMD EPYC), summing to 80 s.", "Together these used 2.8 vCPU-hours."]}}